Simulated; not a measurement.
{"formula": "Sr2Ca2P2O", "space_group": "I4/mmm", "property": "infrared spectrum", "method": {"name": "r²SCAN, from the harmonic vibrations at Γ and the Born charges", "program": "dft", "known_error": "In our tests of r²SCAN on 200 measured infrared and Raman lines of 41 crystals, half of the frequencies were within 1.6% and nine in ten within 7%, soft ones worst, but no intensity was compared with a measurement."}, "notes": ["By symmetry, the optical modes are 2A1g + 2Eg, seen in Raman spectra alone; 3A2u + 4Eu, seen in infrared spectra alone; and B2u, seen in neither.", "Only a few kinds of bond are examined in naming a mode's motion, so it may also stretch others.", "The lines are at their harmonic, transverse frequencies. Stability away from Γ wasn't calculated. Intensities are areas, averaged over directions and for a mole of the formula as it's written. A relative one has the largest as 100, and is null where symmetry forbids the line. Brackets give the direction of the field that is absorbed. Only the main shares of the kinetic energy are given.", "The remaining notes are on the crystal's structure and ground state.", "The gap in r²SCAN is typically 20 to 30% too narrow, by our tests."], "structure": {"cell": {"a": 4.56, "c": 15.808}, "sites": [["Sr", "4e", 0, 0, 0.1716], ["Ca", "4c", 0, 0.5, 0], ["P", "4e", 0, 0, 0.369], ["O", "2a", 0, 0, 0]], "relaxed_in": "r²SCAN", "starting_structure": "a calculated one, made by putting other elements into a structure from the Materials Project or the Crystallography Open Database and relaxing it with the learned potential PET-OMat"}, "values": {"infrared_active_lines": 7, "strongest_line_cm-1": 172, "its_intensity_km_per_mol": 1864, "total_intensity_km_per_mol": 4667, "highest_polar_longitudinal_frequency_cm-1": 456, "lines": [{"frequency_cm-1": 99, "symmetry": "Eg", "relative_intensity": null, "raman_active": true, "kinetic_energy": "Sr 97%"}, {"frequency_cm-1": 102, "symmetry": "Eu (⊥ c)", "relative_intensity": 10, "raman_active": false, "kinetic_energy": "Sr 45%, Ca 41%"}, {"frequency_cm-1": 137, "symmetry": "B2u", "relative_intensity": null, "raman_active": false, "kinetic_energy": "Ca 100%"}, {"frequency_cm-1": 141, "symmetry": "A1g", "relative_intensity": null, "raman_active": true, "kinetic_energy": "Sr 100%"}, {"frequency_cm-1": 149, "symmetry": "A2u (∥ c)", "relative_intensity": 27, "raman_active": false, "kinetic_energy": "Sr 40%, O 33%"}, {"frequency_cm-1": 168, "symmetry": "Eg", "relative_intensity": null, "raman_active": true, "kinetic_energy": "P 97%"}, {"frequency_cm-1": 172, "symmetry": "Eu (⊥ c)", "relative_intensity": 100, "raman_active": false, "kinetic_energy": "P 66%, Ca 32%"}, {"frequency_cm-1": 213, "symmetry": "A2u (∥ c)", "relative_intensity": 29, "raman_active": false, "kinetic_energy": "P 65%, Ca 29%"}, {"frequency_cm-1": 256, "symmetry": "Eu (⊥ c)", "relative_intensity": 4, "raman_active": false, "kinetic_energy": "Ca 79%, O 16%"}, {"frequency_cm-1": 257, "symmetry": "A1g", "relative_intensity": null, "raman_active": true, "kinetic_energy": "P 100%"}, {"frequency_cm-1": 301, "symmetry": "A2u (∥ c)", "relative_intensity": 16, "raman_active": false, "kinetic_energy": "O 57%, Ca 34%"}, {"frequency_cm-1": 412, "symmetry": "Eu (⊥ c)", "relative_intensity": 64, "raman_active": false, "kinetic_energy": "O 76%, Ca 24%", "motion": "stretches Ca–O"}]}, "ground_state": {"method": "r²SCAN", "program": "dft", "energy_above_hull_meV_per_atom": 0, "magnetic_order": "none"}, "notes_on_the_results": {"notes": ["The Born charges, as means over directions and each element's atoms, are 2.36 for Sr, 2.29 for Ca, −3.16 for P and −2.98 for O."]}, "run_times": {"this_property": ["r²SCAN DFPT Γ-point phonons, permittivity and Born charges with their ground state (7 atoms, 100 k-points, further k-points of its own for the field's response): 43 s on 16 vCPUs (Intel Xeon)."]}}